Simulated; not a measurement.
{"formula": "BiAlTeO6", "space_group": "P-31c", "property": "lattice thermal conductivity", "of": {"temperature_K": 600}, "method": {"name": "the phonons' Boltzmann equation with three-phonon, four-phonon and isotope scattering, and wave-like tunnelling between branches, on forces from r²SCAN", "program": "The DFT code, phono3py 4.13 and FourPhonon 1.3, with our own scripts for the force constants", "known_error": "In our test of r²SCAN near 300 K on 44 crystals that are bonded in three dimensions, it lay typically 13% above single crystals' measured values and 50% above polycrystals', and one in ten was off by a factor of 2."}, "notes": ["The crystal is taken as perfectly ordered, and any mixing of its elements on one kind of site, as in a solid solution, would usually lower the conductivity, and greatly if their masses differ widely.", "The conductivity is a mean over directions, for the perfect lattice as it is at 0 K, whether or not that survives to this temperature.", "The force constants were fitted to the forces in 78 randomly displaced supercells, with Born charges found by perturbation theory with r²SCAN.", "The strongest bonds set the cubic forces' share, which says little of a loosely held atom.", "The carriers' medians are weighted by the heat that each mode carries, and that of the free path needn't be the product of the other two. These medians follow whichever modes still carry the heat, so more scattering can raise them.", "Branches are counted from the lowest at each wavevector.", "The phonons' mesh has 405 wavevectors, and a listed mode's share of the heat is that of all its equivalent wavevectors together. The modes nearest Γ also stand for the longer waves that the mesh misses, so their shares, and those of the lowest frequencies, depend on the mesh.", "Tunnelling between branches is in the conductivity, and is left out of the shares of the heat and of the medians.", "Wavevectors q are in the reciprocal axes of the conventional cell.", "The vibrations are calculated without spin–orbit coupling, which can shift them with such heavy atoms.", "The remaining notes are on the crystal's structure and ground state.", "With spin–orbit coupling a gap in r²SCAN is usually too narrow, so it needn't be nearer the real one than the gap without."], "structure": {"cell": {"a": 5.078, "c": 10.037}, "sites": [["Bi", "2b", 0, 0, 0], ["Al", "2c", "1/3", "2/3", 0.25], ["Te", "2d", "2/3", "1/3", 0.25], ["O", "12i", 0.0024, 0.3749, 0.1447]], "relaxed_in": "r²SCAN", "starting_structure": "a calculated one from the Alexandria database"}, "values": {"conductivity_W_per_m_K": 3.4, "conductivity_by_axis_W_per_m_K": {"a": 3.7, "b": 3.7, "c": 2.6}, "isotopically_pure_conductivity_W_per_m_K": 3.4, "conductivity_in_100_nm_grains_W_per_m_K": 2.8, "conductivity_by_axis_within_one_100_nm_grain_W_per_m_K": {"a": 3.1, "b": 3.1, "c": 2.2}, "frequency_below_which_heat_is_carried_in_100_nm_grains_cm-1": {"50%": 93, "90%": 405}, "percent_of_heat_by_the_lowest_three_branches_in_100_nm_grains": 42, "lattice_thermal_diffusivity_mm2_per_s": 1.1, "isochoric_heat_capacity_MJ_per_m3_K": 3.04, "heat_carriers": {"median_free_path_nm": 8.4, "median_speed_km_per_s": 2.4, "median_lifetime_ps": 4.2, "percent_of_heat_capacity_that_carries_half_the_heat": 1.7}, "frequency_below_which_heat_is_carried_cm-1": {"50%": 69, "90%": 355}, "percent_of_heat_by_frequency_cm-1": {"0 to 100": 60, "100 to 200": 20, "200 to 300": 7, "300 to 400": 5, "400 to 500": 3, "500 to 600": 2, "over 600": 4}, "percent_of_heat_by_branch": {"1": 18, "2": 17, "3": 17, "4": 2, "5": 5, "6": 2, "7 to 54": 40}, "modes_that_carry_the_most_heat": [{"branch": 3, "at": "q = (1/9, 0, 0)", "equivalent_wavevectors": 6, "frequency_cm-1": 54, "speed_km_per_s": 5.9, "lifetime_ps": 12, "percent_of_heat": 7.6}, {"branch": 1, "at": "q = (1/9, 0, 1/5)", "equivalent_wavevectors": 12, "frequency_cm-1": 33, "speed_km_per_s": 2.8, "lifetime_ps": 23, "percent_of_heat": 5.4}, {"branch": 2, "at": "q = (1/9, 0, 1/5)", "equivalent_wavevectors": 12, "frequency_cm-1": 35, "speed_km_per_s": 3.5, "lifetime_ps": 14, "percent_of_heat": 5.0}, {"branch": 3, "at": "q = (1/9, 0, 1/5)", "equivalent_wavevectors": 12, "frequency_cm-1": 63, "speed_km_per_s": 5.2, "lifetime_ps": 5.9, "percent_of_heat": 4.9}, {"branch": 2, "at": "q = (1/9, 0, 0)", "equivalent_wavevectors": 6, "frequency_cm-1": 33, "speed_km_per_s": 3.6, "lifetime_ps": 14, "percent_of_heat": 3.3}, {"branch": 1, "at": "q = (1/9, 0, 0)", "equivalent_wavevectors": 6, "frequency_cm-1": 23, "speed_km_per_s": 2.5, "lifetime_ps": 26, "percent_of_heat": 3.0}, {"branch": 3, "at": "q = (0, 0, 1/5)", "equivalent_wavevectors": 2, "frequency_cm-1": 35, "speed_km_per_s": 5.1, "lifetime_ps": 16, "percent_of_heat": 2.1}, {"branch": 1, "at": "q = (1/9, 0, 2/5)", "equivalent_wavevectors": 12, "frequency_cm-1": 44, "speed_km_per_s": 2.4, "lifetime_ps": 12, "percent_of_heat": 1.7}], "heat_capacity_weighted_anharmonic_linewidth_percent_of_frequency": 2.7, "cubic_forces_at_classical_thermal_displacements_percent_of_harmonic": 17, "four_phonon_percent_of_heat_carrying_phonons_scattering": 11, "tunnelling_percent_of_conductivity": 17}, "ground_state": {"method": "r²SCAN", "program": "dft", "energy_above_hull_meV_per_atom": 0, "magnetic_order": "none"}, "notes_on_the_results": {"notes": ["The conductivity would be 12% higher without four-phonon scattering, and 1% lower in the relaxation-time approximation.", "Our own correction for the longest sound waves, which phono3py's mesh samples poorly, gives 11% of the conductivity.", "The grains' walls are taken to scatter every phonon. The conductivity in grains includes 0.56 W/(m K) of tunnelling, which was calculated again with the walls' scattering added to the modes' widths. The values by axis within one grain include tunnelling.", "Tunnelling isn't calculated again for the mean values without four-phonon scattering and with one isotope of each element, but is held at 0.56 W/(m K).", "By the fitted force constants, the lowest optical mode at Γ is 77 cm⁻¹, moving the atoms mostly perpendicular to c, with 99% of its kinetic energy on Bi; and the lowest mode of the waves that double the cell, at A, is 51 cm⁻¹, moving the atoms mostly perpendicular to c, with 60% of its kinetic energy on Bi, 21% on Te and 15% on O. A mode can be low because its atoms are heavy, so these shares needn't show which atom is held most loosely.", "A separate calculation of its harmonic spectrum, by frozen waves, found no imaginary mode at its own wavevectors.", "The remaining notes are on the crystal's structure and ground state.", "Without spin–orbit coupling, a wide gap in r²SCAN of an oxide of Bi is typically within about 10% of the measured edge of absorption."]}, "run_times": {"this_property": ["Drawing of randomly displaced supercells: 2 s on 4 vCPUs (Intel Xeon).", "r²SCAN single point, 76 runs: from 6 s (72 atoms, 6 k-points) to 24 s (90 atoms, 2×2×2 k-mesh) on 16 vCPUs, summing to 16 min.", "r²SCAN single point, 6 runs (54 atoms, 6 k-points): 18 to 21 s each on 4 vCPUs (AMD EPYC), summing to 2.0 min.", "r²SCAN DFPT permittivity and Born charges with their ground state (18 atoms, 48 k-points, further k-points of its own for the field's response): 16 s on 16 vCPUs (AMD EPYC).", "phono3py and FourPhonon, phonon Boltzmann transport with three-phonon scattering and randomly sampled four-phonon processes, after a fit of force constants to given forces (18 atoms, 405 three-phonon q-points): 3.6 min on 16 vCPUs (AMD EPYC).", "Together these used 5.3 vCPU-hours."]}}